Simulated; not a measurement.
{"formula": "RaMg2RuH8", "space_group": "P4_2/mmc", "property": "Mössbauer parameters", "of": {"nucleus": "99Ru"}, "method": {"name": "r²SCAN", "program": "dft", "known_error": "In our tests its isomer shifts missed 11 measured ones by 0.06 mm/s on average, of a range of 1.9."}, "notes": ["The parameters are for atoms at rest. Velocities are for the γ ray of 89.4 keV. The coupling is eQVzz, for the excited level's tabulated quadrupole moment Q of +231 mb (Stone, IAEA, INDC(NDS)-0833, 2021).", "The isomer shift is against Ru metal, from the density at the nucleus by a straight line that is fitted to the measured shifts of 11 sites. Four of those are complex ions, which we calculated in salts of our own choice. We haven't compared this nucleus's calculated couplings with measured ones.", "The values leave out spin–orbit coupling.", "The remaining notes are on the crystal's structure and ground state.", "Nearly all the compounds of Ra from which the hull is built are copies of like elements' compounds, so a missing competing phase is likelier than usual.", "The gap in r²SCAN is typically 20 to 30% too narrow, by our tests."], "values": {"sites": {"Ru": {"isomer_shift_mm_per_s": -0.19, "quadrupole_coupling_mm_per_s": -0.62, "Vzz_1e21_V_per_m2": -8.04, "asymmetry": 0, "Vzz_axis": "along c (towards a neighbouring H)"}}}, "structure": {"cell": {"a": 5.02, "c": 10.868}, "sites": [["Ra", "2c", 0, 0.5, 0], ["Mg", "4i", 0, 0.5, 0.3589], ["Ru", "2e", 0, 0, 0.25], ["H", "4g", 0, 0, 0.0958], ["H", "4k", 0.2442, 0.5, 0.5], ["H", "8n", 0.24, 0.24, 0.25]], "relaxed_in": "r²SCAN", "starting_structure": "a guess, made by putting other elements into another crystal's structure, with its cell estimated from like compounds, by learned potentials and a fit to DFT's volumes"}, "ground_state": {"method": "r²SCAN", "program": "dft", "energy_above_hull_meV_per_atom": 0, "magnetic_order": "none"}, "notes_on_the_results": {"notes": ["By Löwdin's projections, Ru's d orbitals hold 7.72 electrons, and dxy + dx²−y² − (dxz + dyz)/2 − dz² is −0.07, with z along the axis of Vzz. These counts move charge from anions to cations, so they compare only between sites with like neighbours, and to about 0.03 electron. A positive imbalance makes Vzz more positive, but uneven p orbitals, which aren't counted, often outweigh it."]}, "run_times": {"this_property": ["r²SCAN single point with electric field gradients (24 atoms, 144 k-points): 33 s on 4 vCPUs (Intel Xeon).", "r²SCAN single point (24 atoms, 144 k-points): 43 s on 4 vCPUs (Intel Xeon).", "Together these used 5.1 vCPU-minutes."]}}